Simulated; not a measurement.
{"formula": "Cs2RbCdF6", "space_group": "Fm-3m", "property": "magnetic ordering temperature, exchange couplings and magnons", "method": {"name": "r²SCAN linear response, with a classical Monte Carlo", "program": "The DFT code and UppASD 6.0.2"}, "notes": ["These values belong to the calculated collinear order, which may well not be the real one, and another order would have others.", "The spins are turned slightly, with all the electrons free to relax, and the energy is mapped on E = −Σ J e·e over pairs of unit vectors, so a positive J favours parallel spins.", "The Curie–Weiss temperature is much rougher than an ordering temperature, and can have the wrong sign where couplings compete.", "A coupling's neighbours are the number of such pairs that an atom of its first site has, on average.", "The remaining notes are on the crystal's structure and ground state.", "Without a U, r²SCAN can turn an insulating oxide or halide with moments into a metal.", "r²SCAN can give a metal moments that are too large, or that the real one lacks, and can choose the wrong order."], "caution": "Some of these results are doubtful; see the notes after them.", "structure": {"cell": {"a": 9.477}, "sites": [["Cs", "8c", 0.25, 0.25, 0.25], ["Rb", "4a", 0, 0, 0], ["Cd", "4b", 0.5, 0.5, 0.5], ["F", "24e", 0.2754, 0, 0]], "relaxed_in": "r²SCAN", "starting_structure": "a calculated one from the Alexandria database"}, "values": {"curie_temperature_K": 74, "mean_field_temperature_K": 371, "curie_weiss_temperature_K": 360, "model_keeps_the_order": true, "magnon_bandwidth_meV": 1930, "spin_wave_stiffness_meV_Å2": 782, "exchange_stiffness_pJ_per_m": 1.5, "mean_spins_with_what_they_induce_μB": {"Cd": 0.32, "F": 0.11}, "chief_couplings": [{"pair": "Cd–F", "distance_Å": 2.13, "neighbours": 6, "J_meV": 34.2}, {"pair": "Cd–F", "distance_Å": 5.41, "neighbours": 24, "J_meV": 0.01}, {"pair": "F–F", "distance_Å": 3.01, "neighbours": 4, "J_meV": -0.43}, {"pair": "F–F", "distance_Å": 3.69, "neighbours": 4, "J_meV": -0.01}, {"pair": "F–F", "distance_Å": 4.26, "neighbours": 1, "J_meV": 16.6}, {"pair": "F–F", "distance_Å": 5.22, "neighbours": 1, "J_meV": 3.3}]}, "ground_state": {"method": "r²SCAN", "program": "dft", "energy_above_hull_meV_per_atom": 20, "magnetic_order": "ferromagnetic", "kind_of_order_is_decided_in_this_method": false}, "notes_on_the_results": {"notes": ["No d or f shell in it has a moment of over 0.25 μB, so the model takes the atoms with the largest moments for its spins. Such moments needn't act as rigid spins, so its temperatures may be far off.", "An oxide or a halide without a gap is often a false metal, whose couplings can be far from the real crystal's.", "In this calculation it is a metal.", "All of one atom's couplings add up to: Cd +211, F +53.3 meV. The model fades them out between 12 and 24 Å, and each sum is of the faded ones, though the chief couplings are given whole.", "In the model this order is stable against every small turn, so no spiral, canting or other order lies lower.", "Moments this small change their size as they turn, which the model leaves out, so the temperatures may be wrong by a factor of two or more.", "The magnons are from linear spin-wave theory without anisotropy. The higher magnons would be broadened by the electrons' spin flips. The model holds these small moments at a fixed size, so its magnons may be far off.", "The response is on a k-mesh of 432 points, with a smearing of 0.1 eV.", "A metal's distant couplings converge slowly. In our test on 142 metals of up to 16 atoms, by the force theorem, a k-mesh 1.5 times as fine, with the couplings faded out by 36 Å, changed the mean-field temperature by a median 1%. It changed those stiffnesses and magnon speeds that we would give as values by a median 3%, and one in ten by over 14%, and it reversed the order's stability against small turns in 9 of the metals.", "The remaining notes are on the crystal's structure and ground state.", "The magnetic order is undecided, since the lowest states are too close to rank with confidence.", "The Cd ions lie on a symmetry axis and, by a rough count from the net moment, may have their d level partly filled. Uniform strains that split it led to no clearly lower state, but no run started from a Jahn–Teller distortion that alternates from ion to ion. So r²SCAN could have missed a gap that needs such a distortion, or an order of the orbitals or charges."]}, "run_times": {"this_property": ["r²SCAN single point (10 atoms, 4×4×4 k-mesh, spin-polarised, light settings): 9 s on 4 vCPUs (Intel Xeon).", "r²SCAN single point with exchange couplings (10 atoms, 432 k-points, spin-polarised): 5.3 min on 4 vCPUs (Intel Xeon).", "UppASD, classical Heisenberg Monte Carlo temperature scan with the model's ground state and spin waves (7 spins and 6,577 couplings per cell, supercells of some thousands of spins): 3.1 min on 2 vCPUs (Intel Xeon).", "Together these used 28 vCPU-minutes."]}}